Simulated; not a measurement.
{"formula": "YPtGe", "space_group": "Pnma", "property": "surface energy and work function", "of": {"face": "(1 0 0)", "termination": "half a plane of Y, with Ge at 1.36 Å, Pt at 1.46 Å, Pt at 2.11 Å, Ge at 2.20 Å and 2 Y at 3.54 Å beneath it as cut"}, "method": {"name": "r²SCAN on a slab", "program": "dft", "known_error": "In our r²SCAN tests, work functions were 0.2 eV too low on average and up to 0.7 (37 faces of 16 crystals), and five elements' mean surface energies within 21% of measurement; compounds' are untested."}, "notes": ["The surface stress is rough: in our test on one face of a metal, it went from 0.8 to 1.9 N/m with the mesh and the thickness.", "The cut leaves half of one plane on each side, and a face that ends in a whole plane can have very different values.", "The cut breaks 18.2 Y–Ge (3.19 to 3.20 Å), 18.2 Y–Pt (3.01 to 3.05 Å), 6.1 Pt–Ge (2.77 Å) and 6.1 Y–Y (3.59 Å) bonds per nm², for the two new faces together.", "The slab is bare and stoichiometric. A learned potential (PET-OMat) chose its cut and starting positions, from which r²SCAN relaxed it. A reconstruction may have been missed, and no other thickness was tried.", "The values leave out spin–orbit coupling."], "structure": {"cell": {"a": 7.041, "b": 4.354, "c": 7.584}, "sites": [["Y", "4c", 0.0029, 0.25, 0.2045], ["Pt", "4c", 0.2961, 0.25, 0.9164], ["Ge", "4c", 0.1898, 0.25, 0.5889]], "relaxed_in": "r²SCAN", "starting_structure": "a calculated one from the Materials Project", "slab": {"atoms": 24, "thickness_A": 14.1, "surface_cell": {"a": 4.35, "b": 7.58, "gamma": 90.0}}}, "values": {"surface_energy_J_per_m2": 1.53, "work_function_eV": 2.51, "tensile_surface_stress_averaged_over_directions_N_per_m": 0.9, "outer_atoms_move_out_from_slab_middle_A": {"Y": -0.32}}, "ground_state": {"method": "r²SCAN", "program": "dft", "energy_above_hull_meV_per_atom": 0, "magnetic_order": "none"}, "notes_on_the_results": {"notes": ["Another cut of this face gives 1.6 J/m², as the mean of its two sides.", "Another cut of this face gives 1.54 J/m²."]}, "run_times": {"this_property": ["The learned potential PET-OMat, first guess at the structure, which DFT may not use (12 atoms): 9 s on 4 vCPUs (AMD EPYC).", "The learned potential PET-OMat, screening and relaxations of candidate slabs, 3 runs (at most 112 atoms): from 41 s (1 face) to 4.7 min (14 faces) on 16 vCPUs (AMD EPYC), summing to 6.1 min.", "r²SCAN relaxation in a fixed cell, 5 runs (cell with vacuum): from 34 s (24 atoms, 36 k-points, 6 steps) to 71 s (48 atoms, 27 k-points, 5 steps) on 16 vCPUs (AMD EPYC), summing to 4.0 min.", "r²SCAN single point, 9 runs: from 18 s (12 atoms, 936 k-points) to 92 s (48 atoms, 52 k-points, cell with vacuum) on 16 vCPUs (AMD EPYC), summing to 6.2 min.", "Together these used 4.4 vCPU-hours.", "These runs were for 5 cuts of its faces together."]}}